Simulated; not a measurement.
{"formula": "KAlS2", "space_group": "C2/c", "property": "relaxed structure and formation energy", "method": {"name": "r²SCAN+rVV10", "program": "dft"}, "notes": ["A learned potential took the relaxation's first steps, and DFT finished it. No distortion of lower symmetry was looked for, except any that an order of spins or orbitals brings, so the crystal may be unstable against one.", "The hull is built from a list of measured and predicted phases of these elements, in the same method. Most of those were relaxed by a learned potential and then loosely by DFT, which in a few left the potential's cell as it was.", "The formation energy is relative to bcc K, fcc Al and orthorhombic S₈.", "The gap in r²SCAN+rVV10 is typically 20 to 30% too narrow, by our tests."], "values": {"formation_energy_eV_per_atom": -1.487, "energy_above_hull_meV_per_atom": 47, "cohesive_energy_eV_per_atom": 4.19, "band_gap_eV": 4.05, "gap_is_direct": true, "least_direct_gap_eV": 4.05, "density_g_per_cm3": 2.09, "volume_Å3_per_atom": 25.86, "magnetic_order": "none", "dimensions_of_bonding": 3, "is_polar": false, "nearest_neighbours_Å": {"Al–S": 2.25, "K–S": 3.22}, "neighbours": {"K": "8 S (6 at 3.22 to 3.39 and 2 at 3.94 Å) and 2 Al at 3.84 Å [2 more S at 4.63 Å]", "Al": "4 S (2 at 2.25 and 2 at 2.26 Å) [AlS₄ tetrahedron, angles 100 to 122°]", "S": "2 Al at 2.25 and 2.26 Å (80° apart) and 4 K (3 at 3.22 to 3.39 and 1 at 3.94 Å)"}, "shortest_distances_of_other_pairs_Å": {"Al–Al": 2.89}, "lowest_mixture_of_other_formulas": [{"formula": "K3Al13S21", "space_group": "Cm", "share_of_atoms": 0.514, "formation_energy_eV_per_atom": -1.352, "structure_is_by_analogy": true}, {"formula": "K3AlS3", "space_group": "C2/m", "share_of_atoms": 0.486, "formation_energy_eV_per_atom": -1.499, "structure_is_from": "Alexandria"}], "energy_above_that_mixture_meV_per_atom": -63}, "structure": {"cell": {"a": 7.625, "b": 10.708, "c": 5.774, "beta": 118.62}, "sites": [["K", "4e", 0, 0.1373, 0.25], ["Al", "4e", 0, 0.5074, 0.25], ["S", "8f", 0.1894, 0.3901, 0.1299]], "relaxed_in": "r²SCAN+rVV10", "before_relaxation": {"source": "a calculated one, made by putting other elements into a structure from the Materials Project or the Crystallography Open Database and relaxing it with the learned potential PET-OMat", "space_group": "C2/c", "cell": {"a": 8.007, "b": 10.989, "c": 5.859, "beta": 119.77}, "sites": [["K", "4e", 0, 0.1393, 0.25], ["Al", "4e", 0, 0.5063, 0.25], ["S", "8f", 0.1828, 0.3926, 0.1326]]}}, "notes_on_the_results": {"notes": ["Through its 4 S, Al shares edges with 2 Al. That count leaves out K.", "The crystal lies 47 meV per atom above another structure of this formula, one from Alexandria in space group C2/c too but with its atoms arranged differently. That structure has a formation energy of −1.534 eV per atom and 24.2 Å³ per atom, and is listed with 32 atoms in its primitive cell. On its own mesh of k-points, that structure's gap is 3.9 eV in r²SCAN+rVV10.", "No moments survive from a start with parallel spins.", "The band gap is direct, at Γ. The valence bands are as high at a point near k = (0, 0.22, 0), to within 0.01 eV. Here k is in the reciprocal axes of the conventional cell."], "on_the_method": {"known_error": "On compounds with a large volume per atom in our tests, it missed measured formation enthalpies by 0.06 eV per atom and volumes by 1.7% on average. Its competing phases and elements may have used any of our builds. Put on one zero, their energies agreed within 0.13 meV per atom in nine of ten, but about one magnetic run in fifty ended in another state."}}, "run_times": {"relaxation_and_ground_state": ["The learned potential PET-MAD, first guess at the structure, which DFT may not use (8 atoms): 8 s on 4 vCPUs (AMD EPYC).", "r²SCAN+rVV10 single point, 2 runs (8 atoms): 10 s (45 k-points, spin-polarised) and 15 s (192 k-points) on 4 vCPUs (Intel Xeon).", "r²SCAN+rVV10 relaxation (8 atoms, 45 k-points, 6 steps): 16 s on 4 vCPUs (Intel Xeon).", "r²SCAN+rVV10 single point with band energies (8 atoms, 45 k-points, bands at 96 k-points): 3 s on 16 vCPUs (AMD EPYC).", "r²SCAN+rVV10 single point with band energies (8 atoms, 45 k-points, bands at 14 k-points): 9 s on 4 vCPUs (Intel Xeon).", "Together these used 4.7 vCPU-minutes."]}}